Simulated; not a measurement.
{"formula": "Ag6SeCl12", "space_group": "R-3", "property": "electric field gradients and quadrupole couplings", "method": {"name": "r²SCAN+rVV10", "program": "dft", "known_error": "In our tests on 74 crystals, 83 quadrupole couplings of various elements lay typically 10% from the measured ones, and within 25% four times in five, though small ones can be far off."}, "notes": ["The gradients are for atoms at rest. Vzz is the tensor's principal value of largest size. A coupling is the size of eQVzz/h, for the isotope's tabulated quadrupole moment Q (Stone, IAEA, INDC(NDS)-0833, 2021). A site's number counts its element's sites in the structure's order."], "caution": "Some of these results are doubtful; see the notes after them.", "values": {"sites": {"Ag": {"Vzz_1e21_V_per_m2": 3.86, "asymmetry": 0.56}, "Se": {"Vzz_1e21_V_per_m2": 1.64, "asymmetry": 0.0}, "Cl1": {"Vzz_1e21_V_per_m2": 20.9, "asymmetry": 0.42, "Vzz_axis": "towards a neighbouring Se", "isotope": "35Cl", "quadrupole_coupling_size_MHz": 41.4, "highest_NQR_line_MHz": 21.3}, "Cl2": {"Vzz_1e21_V_per_m2": 12.9, "asymmetry": 0.74, "Vzz_axis": "at 16° to its shortest bond (to Ag)", "isotope": "35Cl", "quadrupole_coupling_size_MHz": 25.6, "highest_NQR_line_MHz": 13.9}}}, "structure": {"cell": {"a": 11.337, "c": 11.802}, "sites": [["Ag", "18f", 0.017, 0.2556, 0.6401], ["Se", "3a", 0, 0, 0], ["Cl", "18f", -0.0097, 0.8222, 0.1209], ["Cl", "18f", 0.0066, 0.195, 0.3815]], "relaxed_in": "r²SCAN+rVV10", "starting_structure": "a calculated one from the Alexandria database"}, "ground_state": {"method": "r²SCAN+rVV10", "program": "dft", "energy_above_hull_meV_per_atom": 40, "magnetic_order": "none"}, "notes_on_the_results": {"notes": ["By Löwdin's projections, Cl1's p orbital along the axis of Vzz holds 1.54 electrons, and the two across it 1.92 each on average; Cl2's p orbital along the axis of Vzz holds 1.72 electrons, and the two across it 1.90 each on average. These counts move charge from anions to cations, so they compare only between sites with like neighbours, and to about 0.03 electron. In our tests such counts followed large changes of a gradient, but not always those of about 10%.", "At Ag and Se, a coarser mesh of k-points may change the gradient by up to a quarter, or by 0.04 × 10²¹ V/m² where it is small.", "The remaining notes are on the crystal's structure and ground state.", "The crystal's strongest bonds, judged by their lengths, formed layers before its relaxation, and now form a three-dimensional network.", "The ground state's Fermi level lies about 0.2 eV below a gap of about 1.7 eV, with 2 holes between them for every 19 atoms.", "In our runs, under 1% of the halogen-rich crystals that began from a measured structure were metals without moments. So the real crystal may distort, split its valences or take moments, and have a gap, though HSE06 seldom opened one in such a metal's own structure."]}, "run_times": {"this_property": ["r²SCAN+rVV10 single point with electric field gradients, 2 runs (19 atoms): 21 s (250 k-points) and 46 s (540 k-points) on 16 vCPUs (Intel Xeon).", "r²SCAN+rVV10 single point (19 atoms, 250 k-points): 25 s on 16 vCPUs (Intel Xeon).", "Together these used 25 vCPU-minutes."]}}